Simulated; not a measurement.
{"material": "amorphous Sc₀.₈Si₀.₂O₀.₉₇N₀.₄₂ on GaN", "family": "amorphous insulators on GaN and silicon carbide", "design": {"channel": "GaN", "host": "Sc", "guest": "Si", "share": 0.2, "nitrogen": 0.3}, "what": "one cell of amorphous Sc₀.₈Si₀.₂O₀.₉₇N₀.₄₂", "formula": "Sc37N19O45Si9", "method": "Quenched from the melt with the learned potential PET-MAD, which also gave the vibrations, and relaxed with its cell in r²SCAN (our DFT code). The gap with vibrations is from one snapshot, so its difference from the gap at rest is noisy. A gap is at Γ. It passes over one filled level for every 20 anions, and up to as many empty ones that are spread over fewer than ten atoms. The optical permittivity is from r²SCAN in VASP.", "check_against_measurements": {"summary": "Barriers for holes were compared with 18 photoemission values from three groups, mostly of simple oxides on GaN. A change of insulator within one group's values was 0.63 eV off, against 1.03 eV for predicting no change, but among the metal oxides alone it was hardly better than predicting no change. Barriers for electrons failed the same check (1.6 eV off, no better than no change), and oxynitrides, the interface's own dipole and the other properties are unchecked.", "properties": {"barrier for holes": {"bar": "missed, with an error in a change of 0.63 eV, where 0.5 was allowed and predicting no change gives 1.03", "least_change_taken_as_resolved": "0.65 eV"}}, "failed": {"barrier for electrons": "an error in a change of 1.63 eV, against a bar of 0.50 and 1.60 for predicting no change"}}, "known_limit": "Against 12 measured cases on GaN and SiC, ten of this method's conduction edges were within about 0.8 eV, as often high as low. MgO's was about 3 eV too low, and that of an oxide of Al and Ti 1.5 eV too high. So a change in the barrier for electrons between insulators was no better than predicting none.", "caveats": ["By our own rule, a cell is partly crystallised if its cations' strongest Bragg peak is over half a perfect crystal's. Glassy ones have 0.15 to 0.4 of it, and some lie between.", "The hybrid's gaps of these glasses can miss those of real films by about 2 eV either way. Silica's is 9.9 eV against a measured 8.9 (Afanas'ev and Stesmans, 2000), and MgO's barriers on GaN are 2.3 eV for holes and 0.1 for electrons, against a measured 1.2 and 2.8 (Supardan and colleagues, 2019)."], "quench_ps": 14.1, "partly_crystallised": false, "gap_ev": {"r2scan": 3.314, "hse06": 4.287, "dielectric_dependent_pbe0": 4.755, "dielectric_dependent_pbe0_with_vibrations": 4.728}, "cations": {"Sc": {"anions_around": 5.973, "median_bond_angstrom": 2.14}, "Si": {"anions_around": 4.0, "median_bond_angstrom": 1.701}}, "largest_force_left_ev_angstrom": 0.041, "structure_from_learned_potential": {"lattice_angstrom": [[11.08, 0.0, 0.0], [0.0, 11.08, 0.0], [0.0, 0.0, 11.08]], "sites_fractional": [["Sc", 0.7755, 0.1728, 0.2383], ["O", 0.4279, 0.6829, 0.9384], ["Si", 0.3321, 0.3505, 0.0927], ["Sc", 0.3729, 0.1554, 0.5958], ["N", 0.973, 0.0578, 0.6107], ["N", 0.6045, 0.0824, 0.1952], ["N", 0.3663, 0.2635, 0.9676], ["Sc", 0.0763, 0.2915, 0.2756], ["O", 0.5072, 0.828, 0.4105], ["O", 0.5691, 0.6469, 0.1451], ["O", 0.0283, 0.0413, 0.9643], ["O", 0.4316, 0.3036, 0.1949], ["O", 0.6305, 0.4283, 0.065], ["N", 0.6531, 0.6721, 0.8224], ["Si", 0.8492, 0.1186, 0.5372], ["Sc", 0.1331, 0.7133, 0.8252], ["Si", 0.3111, 0.5885, 0.9686], ["O", 0.1911, 0.3131, 0.1215], ["Sc", 0.4577, 0.7848, 0.7836], ["Sc", 0.6234, 0.2312, 0.5465], ["O", 0.7552, 0.2277, 0.8191], ["Sc", 0.6363, 0.5214, 0.6904], ["Sc", 0.6858, 0.9778, 0.061], ["O", 0.3364, 0.9028, 0.8434], ["Sc", 0.611, 0.9312, 0.5185], ["O", 0.2704, 0.2929, 0.6912], ["O", 0.6182, 0.4221, 0.5242], ["N", 0.3562, 0.5055, 0.0916], ["O", 0.2921, 0.9865, 0.6191], ["Sc", 0.1347, 0.3849, 0.7903], ["Sc", 0.1809, 0.1573, 0.9864], ["O", 0.4995, 0.9125, 0.0528], ["N", 0.2907, 0.5088, 0.8355], ["O", 0.1901, 0.5186, 0.621], ["Sc", 0.6513, 0.0633, 0.7787], ["Sc", 0.8776, 0.3172, 0.717], ["N", 0.4436, 0.5398, 0.3745], ["Sc", 0.1907, 0.3526, 0.5176], ["O", 0.329, 0.8108, 0.2044], ["N", 0.4022, 0.2994, 0.4741], ["N", 0.0408, 0.8805, 0.1725], ["Sc", 0.0374, 0.6009, 0.3692], ["Sc", 0.4088, 0.3411, 0.7998], ["O", 0.0317, 0.5628, 0.8048], ["N", 0.8457, 0.7783, 0.6977], ["Sc", 0.94, 0.9228, 0.7707], ["Sc", 0.7426, 0.6758, 0.199], ["Sc", 0.3319, 0.844, 0.0234], ["Sc", 0.7862, 0.3994, 0.4138], ["O", 0.0916, 0.1121, 0.1768], ["Sc", 0.5853, 0.5838, 0.9723], ["N", 0.2029, 0.6964, 0.9912], ["O", 0.2737, 0.0154, 0.0573], ["Sc", 0.5337, 0.4824, 0.2185], ["Sc", 0.8368, 0.7284, 0.5051], ["Sc", 0.2909, 0.6338, 0.2556], ["O", 0.8878, 0.7198, 0.3131], ["Sc", 0.1862, 0.8184, 0.5437], ["O", 0.5697, 0.4296, 0.8398], ["N", 0.8411, 0.605, 0.05], ["O", 0.9811, 0.7773, 0.9047], ["O", 0.6554, 0.687, 0.5828], ["O", 0.1182, 0.6315, 0.2149], ["N", 0.3214, 0.7198, 0.6712], ["O", 0.7043, 0.8522, 0.196], ["O", 0.2658, 0.7156, 0.4213], ["N", 0.9005, 0.085, 0.3891], ["O", 0.7663, 0.8789, 0.4444], ["N", 0.4407, 0.512, 0.6263], ["O", 0.7983, 0.9976, 0.8691], ["O", 0.1243, 0.9527, 0.4215], ["O", 0.8202, 0.4907, 0.7268], ["Sc", 0.9957, 0.5439, 0.6252], ["N", 0.8132, 0.2686, 0.5519], ["Si", 0.0018, 0.0112, 0.1087], ["Sc", 0.4462, 0.0987, 0.0706], ["Si", 0.3122, 0.567, 0.6884], ["O", 0.8926, 0.3333, 0.2626], ["O", 0.5142, 0.2009, 0.7069], ["Si", 0.2397, 0.9747, 0.7565], ["Si", 0.042, 0.0686, 0.4674], ["O", 0.7858, 0.2634, 0.0565], ["O", 0.6577, 0.2596, 0.3591], ["O", 0.5861, 0.1089, 0.9455], ["O", 0.7175, 0.5041, 0.2727], ["O", 0.3786, 0.0422, 0.2648], ["O", 0.1276, 0.1889, 0.4392], ["O", 0.0363, 0.7075, 0.5322], ["Sc", 0.8078, 0.4329, 0.1251], ["Sc", 0.6347, 0.2885, 0.948], ["O", 0.1246, 0.8798, 0.7347], ["N", 0.1197, 0.4366, 0.3752], ["Si", 0.6934, 0.7687, 0.7092], ["N", 0.8534, 0.0401, 0.1268], ["Sc", 0.2111, 0.9651, 0.2447], ["O", 0.0102, 0.2791, 0.8766], ["Sc", 0.8809, 0.1559, 0.9441], ["Sc", 0.4343, 0.6858, 0.4927], ["Sc", 0.0278, 0.7182, 0.0858], ["Sc", 0.8632, 0.9074, 0.2885], ["N", 0.5942, 0.8889, 0.7065], ["O", 0.8802, 0.5424, 0.4805], ["O", 0.0352, 0.3647, 0.6404], ["O", 0.5135, 0.0849, 0.4861], ["Sc", 0.8602, 0.6401, 0.8602], ["Si", 0.4662, 0.4375, 0.4899], ["O", 0.7203, 0.0682, 0.5974], ["Sc", 0.5054, 0.8965, 0.2412], ["Sc", 0.489, 0.1797, 0.3231], ["O", 0.2106, 0.0998, 0.8173]]}, "structure_after_r2scan": {"lattice_angstrom": [[10.927, 0.02, 0.111], [0.02, 11.208, -0.007], [0.111, -0.007, 11.087]], "sites_fractional": [["Sc", 0.7747, 0.1723, 0.2353], ["O", 0.4269, 0.682, 0.9392], ["Si", 0.3342, 0.3516, 0.0925], ["Sc", 0.3668, 0.1556, 0.6043], ["N", 0.9717, 0.0601, 0.6109], ["N", 0.6041, 0.0802, 0.197], ["N", 0.3739, 0.2648, 0.9686], ["Sc", 0.0761, 0.2869, 0.2763], ["O", 0.5066, 0.8288, 0.4114], ["O", 0.5665, 0.6436, 0.148], ["O", 0.0334, 0.043, 0.9617], ["O", 0.431, 0.3064, 0.1972], ["O", 0.6329, 0.4282, 0.0639], ["N", 0.6525, 0.6713, 0.8231], ["Si", 0.848, 0.1197, 0.5367], ["Sc", 0.1353, 0.7181, 0.8262], ["Si", 0.3092, 0.5879, 0.9693], ["O", 0.1916, 0.3127, 0.1206], ["Sc", 0.4551, 0.7811, 0.7843], ["Sc", 0.6183, 0.2328, 0.5447], ["O", 0.7546, 0.2253, 0.8201], ["Sc", 0.6379, 0.5224, 0.6905], ["Sc", 0.6884, 0.9768, 0.0577], ["O", 0.3264, 0.8928, 0.8444], ["Sc", 0.6058, 0.9342, 0.5204], ["O", 0.2674, 0.2972, 0.694], ["O", 0.6215, 0.4226, 0.524], ["N", 0.3584, 0.5043, 0.0887], ["O", 0.299, 0.9805, 0.6179], ["Sc", 0.1312, 0.391, 0.7902], ["Sc", 0.1853, 0.1586, 0.982], ["O", 0.5009, 0.911, 0.052], ["N", 0.2877, 0.5104, 0.8361], ["O", 0.1905, 0.5178, 0.6188], ["Sc", 0.6487, 0.0647, 0.7793], ["Sc", 0.8751, 0.3164, 0.7148], ["N", 0.446, 0.5383, 0.3774], ["Sc", 0.1904, 0.3531, 0.5167], ["O", 0.3295, 0.8149, 0.2059], ["N", 0.4063, 0.2996, 0.4799], ["N", 0.0438, 0.8817, 0.1695], ["Sc", 0.0379, 0.5996, 0.3691], ["Sc", 0.4095, 0.3442, 0.7986], ["O", 0.0315, 0.5698, 0.8018], ["N", 0.846, 0.778, 0.6962], ["Sc", 0.9367, 0.9207, 0.7704], ["Sc", 0.7418, 0.6744, 0.1997], ["Sc", 0.3312, 0.845, 0.0256], ["Sc", 0.7889, 0.3984, 0.4118], ["O", 0.0919, 0.111, 0.1758], ["Sc", 0.5824, 0.5816, 0.9741], ["N", 0.2008, 0.6955, 0.9933], ["O", 0.2755, 0.0173, 0.0546], ["Sc", 0.5361, 0.4781, 0.2204], ["Sc", 0.8359, 0.7293, 0.5036], ["Sc", 0.2978, 0.6396, 0.2545], ["O", 0.8885, 0.7209, 0.3113], ["Sc", 0.1853, 0.8164, 0.5416], ["O", 0.5715, 0.4294, 0.8398], ["N", 0.844, 0.6046, 0.0511], ["O", 0.979, 0.7801, 0.9056], ["O", 0.6527, 0.6884, 0.5848], ["O", 0.1235, 0.6315, 0.2166], ["N", 0.3181, 0.7175, 0.6717], ["O", 0.7049, 0.8514, 0.1938], ["O", 0.2686, 0.7138, 0.4207], ["N", 0.9016, 0.0856, 0.3891], ["O", 0.7642, 0.8794, 0.4444], ["N", 0.4421, 0.5106, 0.629], ["O", 0.7969, 0.9978, 0.8697], ["O", 0.1259, 0.9526, 0.4223], ["O", 0.8215, 0.4894, 0.7275], ["Sc", 0.9928, 0.5445, 0.6239], ["N", 0.8112, 0.2684, 0.5509], ["Si", 0.0048, 0.0111, 0.1056], ["Sc", 0.4466, 0.0968, 0.0737], ["Si", 0.3103, 0.5664, 0.6887], ["O", 0.8934, 0.3306, 0.2585], ["O", 0.5112, 0.2005, 0.7102], ["Si", 0.2405, 0.9711, 0.7537], ["Si", 0.0432, 0.069, 0.4679], ["O", 0.7839, 0.2611, 0.0562], ["O", 0.6561, 0.2607, 0.357], ["O", 0.5874, 0.108, 0.9489], ["O", 0.7203, 0.5025, 0.2704], ["O", 0.3771, 0.0447, 0.2628], ["O", 0.1323, 0.1868, 0.4397], ["O", 0.0359, 0.7064, 0.5303], ["Sc", 0.811, 0.4311, 0.1219], ["Sc", 0.6309, 0.288, 0.9491], ["O", 0.1219, 0.8819, 0.7305], ["N", 0.1115, 0.4325, 0.3784], ["Si", 0.692, 0.7691, 0.7104], ["N", 0.8546, 0.0402, 0.1245], ["Sc", 0.2099, 0.9679, 0.2448], ["O", 0.0119, 0.2797, 0.8779], ["Sc", 0.8817, 0.1564, 0.9429], ["Sc", 0.4382, 0.6843, 0.4934], ["Sc", 0.0283, 0.7176, 0.0889], ["Sc", 0.8616, 0.9075, 0.2873], ["N", 0.5929, 0.8891, 0.7092], ["O", 0.8759, 0.5443, 0.4798], ["O", 0.034, 0.3673, 0.6407], ["O", 0.5088, 0.0867, 0.4874], ["Sc", 0.8609, 0.6423, 0.8612], ["Si", 0.4682, 0.4376, 0.4924], ["O", 0.7165, 0.0701, 0.596], ["Sc", 0.5071, 0.8985, 0.2422], ["Sc", 0.4863, 0.1799, 0.325], ["O", 0.2237, 0.0991, 0.8115]]}, "run_times": ["r²SCAN and HSE06 on the channel's crystal in our DFT code (4 atoms): 11 s on 16 vCPUs (Intel Xeon).", "melt, quench and vibrations of the glass with PET-MAD, 6 runs (110 atoms): 1,286 to 1,954 s each on 4 vCPUs (AMD EPYC, Intel Xeon).", "r²SCAN relaxation of the glass in our DFT code, 6 runs (110 atoms): 197 to 553 s each on 16 vCPUs (Intel Xeon).", "levels of the glass in our DFT code, once with HSE06 and twice with dielectric-dependent PBE0, 6 runs (110 atoms): 325 to 717 s each on 16 vCPUs (Intel Xeon).", "melt and quench of the insulator on the channel with PET-MAD, 10 runs (295 atoms): 1,172 to 1,788 s each on 16 vCPUs (AMD EPYC).", "r²SCAN relaxation of the stack in our DFT code, 10 runs (385 atoms): 402 to 968 s each on 16 vCPUs (Intel Xeon)."]}